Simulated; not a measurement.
{"formula": "Fe3Sn2", "space_group": "R-3m", "property": "core-level shift in X-ray photoemission", "of": {"line": "Fe 2p", "reference": "LaFePO, in space group 129"}, "method": {"name": "r²SCAN without spin–orbit coupling, with a core electron lifted to the Fermi level on one atom in a supercell of 40 atoms, and the valence electrons relaxed (ΔSCF). Our own script subtracts the reference crystal's result", "program": "VASP 6.6.1", "known_error": "Our only tests on magnets were ten lines of Fe, Co, Ni, NiO, Co₃Sn₂S₂, CuBi₂O₄ and VN (to which r²SCAN gives moments), of which divalent Cu's lay 1.5 eV below the measured one, and the others from 0.7 below to 0.4 above, while in ionic oxides without moments most lines were about 1 eV too high."}, "notes": ["A positive shift is a higher binding energy than the reference's. The initial-state part is from the level's depth in the ground state, and the screening part is positive where the hole is screened less well than in the reference. Satellites, vibrations and surfaces are left out.", "The level's depth is from the crystal's own cell, and the screening part from two runs of the supercell with the same settings, with the hole and without. There the hole's atom is a species of its own, and the others may have softer PAW files.", "The reference was calculated at its structure as relaxed in r²SCAN.", "The remaining notes are on the crystal's structure and ground state.", "r²SCAN puts the magnetic metals Cr, Fe and Co too low in energy beside many of their compounds, so one that has been made can seem unstable, most of all where that element is among its competing phases. r²SCAN puts grey tin, the reference for Sn, about 0.1 eV per atom too far below white tin, the metal (against the real difference in Mehl et al., arXiv:2010.07168). So a metal's formation energy can be about 0.1 eV too high for each Sn atom, as our fit to measured intermetallics also finds, with a wide scatter. That changes its energy above the hull only where elemental Sn is a competing phase.", "r²SCAN can give a metal moments that are too large, or that the real one lacks, and can choose the wrong order."], "caution": "Some of these results are doubtful; see the notes after them.", "structure": {"cell": {"a": 5.333, "c": 20.008}, "sites": [["Fe", "18h", 0.1596, 0.8404, 0.4468], ["Sn", "6c", 0, 0, 0.1047], ["Sn", "6c", 0, 0, 0.3303]], "relaxed_in": "r²SCAN", "starting_structure": "a calculated one from the Materials Project"}, "values": {"binding_energy_from_the_fermi_level_eV": 707.15, "binding_energy_shift_eV": 0.35, "initial_state_part_eV": 0.28, "screening_part_eV": 0.07, "counted_from": "the Fermi level", "reference_counted_from": "the Fermi level"}, "ground_state": {"method": "r²SCAN", "program": "our DFT code", "energy_above_hull_meV_per_atom": 70, "magnetic_order": "ferromagnetic"}, "notes_on_the_results": {"notes": ["The spins were started in the crystal's ferromagnetic order. The reference, LaFePO, is calculated with no moments allowed, so any shift includes what the moments themselves do. The calculated moment on Fe, if it is real, would split the line into a multiplet. That is left out, since the level is averaged over both spins, so a spectrum's tallest peak may lie elsewhere. The hole changes its atom's valence moment from 2.6 to 1.7 μB. A real line then has satellites, and this is the energy of its best screened part.", "The remaining notes are on the crystal's structure and ground state.", "Learned potentials relaxed some other structures of this formula and put them higher, and DFT didn't calculate them, so one may still be lower."]}, "run_times": {"this_property": ["VASP, r²SCAN ground state with its core levels, 2 runs: 11 min (10 atoms, 675 k-points, spin-polarised) and 13 min (8 atoms, 648 k-points) on 16 vCPUs (AMD EPYC).", "VASP, r²SCAN ΔSCF core-level binding energy from a ground state and a core-hole run, 2 runs: 24 min (40 atoms, 50 k-points, spin-polarised) and 51 min (64 atoms, 3×3×3 k-mesh) on 16 vCPUs.", "Together these used 26 vCPU-hours.", "Its runs, timed or not, include those on its reference."]}}